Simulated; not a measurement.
{"formula": "Be(OH)2", "space_group": "P2_12_12_1", "property": "refractive index and optical absorption", "method": {"name": "r²SCAN by independent particles, moved to HSE06's gap, without excitons, local fields, phonons or spin–orbit coupling", "program": "dft", "known_error": "In our tests on 54 crystals with direct gaps over 1.2 eV, it missed the refractive index measured below the gap by 3% on average, while Abbe numbers were about a quarter too high, and absorption near the edge was often only half the measured."}, "notes": ["The onsets share the error of HSE06's gap. In our tests on 19 crystals other than halides to which it gave over 6 eV, HSE06 missed the measured gap, mostly an edge of absorption, by 0.65 eV on average, and was usually too narrow.", "The remaining notes are on the crystal's structure and ground state.", "The gap in r²SCAN is typically 20 to 30% too narrow, by our tests."], "structure": {"cell": {"a": 4.506, "b": 4.632, "c": 6.964}, "sites": [["Be", "4a", 0.0373, 0.1992, 0.1265], ["O", "4a", 0.1573, 0.9059, 0.2274], ["O", "4a", 0.1811, 0.6099, 0.5513], ["H", "4a", 0.1443, 0.0781, 0.7822], ["H", "4a", 0.2277, 0.4067, 0.5701]], "relaxed_in": "r²SCAN", "starting_structure": "a measured one from the Crystallography Open Database"}, "values": {"refractive_index_at_long_wavelengths": 1.53, "electronic_permittivity": 2.33, "refractive_index_at_589_nm": 1.53, "refractive_index_at_589_nm_by_polarisation": {"along a": 1.54, "along b": 1.54, "along c": 1.53}, "birefringence_at_long_wavelengths": 0.017, "birefringence_at_589_nm": 0.016, "abbe_number": 90, "onset_of_direct_absorption_at_1_per_μm_eV": 7.51, "onset_above_band_gap_eV": 0.04, "onset_of_direct_absorption_at_10_per_μm_eV": 8.16, "direct_absorption_at_589_nm_per_μm": 0, "efficiency_of_an_ideal_solar_cell_0.5_μm_thick_by_direct_absorption_percent": 0.0}, "measured": ["Measured: refractive index 1.544 (behoite (β), mean or single listed index)."], "ground_state": {"method": "r²SCAN", "program": "dft", "energy_above_hull_meV_per_atom": 0, "magnetic_order": "none"}, "notes_on_the_results": {"notes": ["Every transition is moved up by 1.27 eV, which makes the least direct gap 7.48 eV, as in HSE06. That is also its band gap.", "The transition across r²SCAN's least direct gap, at Γ, is allowed: its Kane energy 2|p|²/m is 2.63 eV, as a mean over polarisations (0.00 along a, 0.00 along b and 7.9 along c).", "Some polarisation reaches 1 per μm at 7.48 eV, and at 7.88 eV all of them do, a spread of 0.41 eV. By axis, it is first reached at 7.77 eV along a, 7.88 eV along b and 7.48 eV along c.", "Up to 14 eV, the mean ε₂, smoothed, has a peak of 2.4 at 13.5 eV."]}, "run_times": {"this_property": ["HSE06 single point (20 atoms, 32 k-points): 10 s on 16 vCPUs (AMD EPYC).", "r²SCAN single point with independent-particle optics, 2 runs (20 atoms, 120 k-points): 10 s (1 k-point for the optics, 32 empty bands) and 84 s (44 empty bands) on 4 vCPUs (AMD EPYC).", "Together these used 8.9 vCPU-minutes."]}}